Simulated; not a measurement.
{"formula": "Nd4FeOS6", "space_group": "P6_3mc", "property": "lattice thermal conductivity", "of": {"temperature_K": 300}, "method": {"name": "harmonic phonons by finite displacements in r²SCAN", "program": "Our DFT code for the forces and phonopy 4.13 for the interpolation, with our own scripts for the force constants and sums", "known_error": "In our tests of r²SCAN, 11 of 136 crystals with a measured structure had an imaginary mode, and in 7 crystals whose lowest mode was at 20i to 73i cm⁻¹, VASP's lay within 9 cm⁻¹ of it."}, "notes": ["Its magnetic state has less symmetry than its space group, as has any distortion that comes with it, which can split modes, and where it makes two kinds of one named point, the softer is listed.", "Our tests of these vibrations against measurement had no crystal with a partly filled 4f shell in the core.", "The remaining notes are on the crystal's structure and ground state.", "Nd is calculated as trivalent, with its 4f electrons held in the core, so their moment and levels are left out. Its PAW file is pslibrary's, regenerated with an added f projector that was set by agreement with VASP.", "r²SCAN can choose the wrong magnetic order, or give one to a crystal that really has none."], "caution": "Some of these results are doubtful; see the notes after them.", "structure": {"cell": {"a": 9.341, "c": 6.719}, "sites": [["Nd", "2b", "1/3", "2/3", 0], ["Nd", "6c", 0.1976, 0.8024, 0.4689], ["Fe", "2a", 0, 0, 0.292], ["O", "2b", "1/3", "2/3", 0.3448], ["S", "6c", 0.1215, 0.8785, 0.0727], ["S", "6c", 0.4691, 0.5309, 0.7478]], "relaxed_in": "r²SCAN", "starting_structure": "a calculated one from the Materials Project"}, "values": {"conductivity_W_per_m_K": null}, "ground_state": {"method": "r²SCAN", "program": "our DFT code", "energy_above_hull_meV_per_atom": 37, "magnetic_order_without_4f_moments": "ferromagnetic", "kind_of_order_is_decided_in_this_method": false}, "notes_on_the_results": {"notes": ["No conductivity was calculated, since the Boltzmann equation needs every phonon to be real.", "There are imaginary modes at 3 of the 6 wavevectors that were calculated. The lowest calculated mode is 21i cm⁻¹ at L. It has 66% of its kinetic energy on Nd, 21% on S and 13% on Fe, and moves the atoms mostly perpendicular to c. So the crystal would probably distort at 0 K, unless zero-point motion prevents it. Heat can make such a structure stable, which harmonic phonons can't show.", "The remaining notes are on the crystal's structure and ground state.", "The magnetic order is undecided, since an order that lay near or below parallel spins in rougher runs has no final run on this structure.", "A distortion to a lower symmetry strains the crystal by up to 0.8% and shifts atoms by up to 0.09 Å, which is averaged out in the structure that is given.", "Without a U, the gap in r²SCAN of a compound with moments on an open d shell can be several times too narrow."]}, "run_times": {"this_property": ["Our DFT code, r²SCAN single point, 355 runs (spin-polarised): from 1.8 min (24 atoms, 128 k-points) to 8.5 min (48 atoms, 64 k-points) on 16 vCPUs (AMD EPYC), summing to 29 h.", "Our DFT code, PBEsol+U single point, 3 runs (spin-polarised): from 44 s (24 atoms, 80 k-points) to 2.2 min (48 atoms, 16 k-points) on 16 vCPUs (AMD EPYC), summing to 4.4 min.", "Our DFT code, PBEsol+U search for the lowest filling of the orbitals (48 atoms, 4 k-points, spin-polarised, light settings): 2.6 min on 16 vCPUs (AMD EPYC).", "Our DFT code, PBEsol+U relaxation, 2 runs (48 atoms, spin-polarised): 9.0 min (45 k-points, 2 steps) and 36 min (16 k-points, 24 steps) on 16 vCPUs.", "Our DFT code, PBEsol+U single point with band energies, 2 runs (24 atoms, 80 k-points, spin-polarised): 72 s (bands at 38 k-points) and 93 s (bands at 64 k-points) on 16 vCPUs (AMD EPYC).", "Our DFT code, PBEsol+U DFPT permittivity and Born charges with their ground state (24 atoms, 32 k-points, 240-point k-mesh for the field's response in a reduced basis, spin-polarised): 12 min on 32 vCPUs (Intel Xeon).", "phonopy, phonon spectrum and thermal properties from given force constants (24 atoms): 8 s on 4 vCPUs (AMD EPYC).", "phonopy, phonon density of states from given force constants (24 atoms): 4 s on 4 vCPUs (AMD EPYC).", "Together these used 477 vCPU-hours."]}}